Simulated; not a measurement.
{"material": "amorphous Co₆₇B₁₂Fe₁₁Y₁₀", "nominal_atomic_percent": {"B": 12.0, "Co": 67.0, "Fe": 11.0, "Y": 10.0}, "how_its_cells_were_made": "The learned potential PET-OMat-S 1.0 cooled 4 melts of about 100 atoms (starting temperature 3100 to 3900 K) at 84 to 110 K/ps, with its pressure corrected to DFT's, to 45% of their starting temperature, and then to 300 K in a few ps. VASP, in r²SCAN at one k-point, with collinear spin from a ferromagnetic start, then relaxed each glass's atoms and volume at 0 K. So fast a quench leaves more disorder than a real glass has, and the composition may really crystallise or unmix.", "cell": "Number 1 of 4. One cell's values scatter about the glass's.", "atoms_in_the_cell": {"B": 12, "Co": 66, "Fe": 11, "Y": 10}, "structure": {"method": "A learned potential's quench, relaxed in r²SCAN by VASP.", "cubic_cell_side_angstrom": 10.65, "positions_angstrom": {"B": [[0.01, 5.43, 1.34], [9.78, 9.77, 8.42], [6.09, 3.23, 9.21], [5.84, 9.28, 4.91], [3.89, 6.06, 1.85], [0.29, 1.99, 7.67], [5.23, 6.39, 2.92], [3.24, 10.18, 2.6], [0.72, 1.13, 4.86], [7.33, 3.02, 1.65], [8.12, 5.5, 2.78], [7.22, 8.61, 4.14]], "Co": [[7.2, 1.51, 7.1], [2.71, 1.22, 5.62], [5.69, 7.2, 4.75], [9.83, 4.42, 9.93], [10.26, 10.17, 4.58], [7.37, 8.22, 6.24], [5.2, 8.85, 2.9], [5.71, 4.78, 4.67], [7.9, 10.05, 7.69], [3.08, 4.27, 0.6], [4.15, 4.33, 2.82], [0.51, 0.25, 6.7], [5.8, 10.18, 6.66], [10.07, 3.87, 7.53], [1.91, 4.03, 9.07], [3.58, 6.47, 3.99], [4.15, 3.02, 9.06], [1.03, 2.79, 5.91], [1.96, 10.15, 4.13], [1.48, 5.02, 6.9], [3.06, 6.93, 0.32], [8.33, 10.03, 10.04], [0.33, 2.42, 9.62], [8.13, 5.42, 8.35], [5.36, 7.28, 0.99], [6.44, 9.32, 0.75], [9.25, 1.15, 8.52], [5.71, 2.46, 2.84], [9.16, 7.94, 4.54], [6.66, 10.65, 3.34], [10.45, 0.65, 0.48], [3.28, 3.62, 6.96], [2.59, 4.58, 4.78], [5.19, 3.0, 0.57], [8.88, 7.85, 8.36], [7.85, 6.06, 4.7], [4.92, 7.86, 7.09], [4.4, 8.36, 9.47], [4.68, 1.57, 6.87], [0.5, 8.42, 3.31], [9.69, 6.64, 2.63], [1.19, 5.81, 10.35], [0.63, 8.38, 8.16], [2.26, 1.82, 7.97], [9.02, 4.24, 1.59], [7.64, 3.77, 3.65], [9.71, 9.01, 6.49], [8.78, 2.16, 0.12], [7.97, 4.02, 6.11], [4.06, 5.81, 6.34], [4.84, 0.53, 1.8], [2.5, 6.88, 8.39], [2.05, 8.79, 10.02], [3.89, 9.28, 0.85], [7.32, 4.0, 10.49], [3.86, 8.8, 4.93], [2.72, 8.05, 2.6], [0.71, 3.57, 1.0], [0.03, 6.07, 8.4], [9.32, 6.36, 6.52], [1.89, 5.59, 2.27], [10.37, 8.91, 10.27], [0.8, 0.08, 9.09], [1.36, 9.86, 1.54], [7.98, 3.13, 8.48], [0.71, 7.51, 1.19]], "Fe": [[7.07, 7.21, 2.68], [7.98, 10.38, 5.2], [6.3, 4.96, 1.79], [5.81, 3.66, 7.11], [9.34, 1.91, 6.09], [6.65, 2.01, 4.97], [4.49, 0.39, 4.32], [6.56, 6.08, 6.77], [4.32, 2.93, 4.93], [6.63, 8.3, 8.77], [7.07, 0.97, 1.25]], "Y": [[3.01, 9.83, 7.48], [5.74, 0.56, 9.41], [2.69, 1.24, 0.04], [8.94, 9.38, 2.1], [8.39, 6.71, 0.17], [5.04, 5.61, 9.34], [9.38, 1.76, 3.01], [1.44, 7.44, 5.58], [2.28, 2.24, 3.0], [10.36, 4.68, 4.32]]}}, "density": {"method": "The volume that VASP's r²SCAN gave after the learned potential's quench.", "known_error": "Against 31 measured amorphous metals it was 3% high on average, and its root-mean-square error in a change was 9%.", "g_per_cm3": 7.59}}